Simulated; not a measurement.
{"formula": "Tl3Mn2Br8", "space_group": "C2/m", "property": "band gap", "method": {"name": "HSE06, without phonons or spin–orbit coupling", "program": "dft", "known_error": "In our tests HSE06 and r²SCAN disagreed on which magnets are half-metals, as on Co₂MnSi and Co₂FeSi, and we have no test of one spin's gap against measurement."}, "notes": ["HSE06 exaggerates a metal's splitting of the spins, and can make a half-metal of one that really has no such gap, or no moments.", "The calculation keeps the crystal's symmetry, so it could miss a gap that needs orbitals or charges to order, or atoms to pair.", "The remaining notes are on the crystal's structure and ground state.", "r²SCAN+U+rVV10 can choose the wrong magnetic order, or give one to a crystal that really has none."], "caution": "The crystal's structure or ground state is in some doubt; see the notes after the results.", "values": {"band_gap_eV": 0.0, "gap_of_one_spin_eV": 4.56, "sizes_of_the_largest_moments_within_atomic_spheres_μB": {"Mn": 4.28}}, "structure": {"cell": {"a": 13.352, "b": 7.569, "c": 9.577, "beta": 115.14}, "sites": [["Tl", "2a", 0, 0, 0], ["Tl", "4i", 0.1659, 0, 0.6001], ["Mn", "4i", 0.3883, 0, 0.2089], ["Br", "4i", 0.2523, 0, 0.3183], ["Br", "4i", 0.3379, 0, 0.931], ["Br", "8j", -0.0037, 0.2336, 0.6993]], "relaxed_in": "r²SCAN+U+rVV10 (U = 1.7 eV on Mn)", "starting_structure": "a calculated one from the Alexandria database"}, "ground_state": {"method": "r²SCAN+U+rVV10", "program": "dft", "energy_above_hull_meV_per_atom": 128, "band_gap_eV": 0.0, "band_gap_with_spin_orbit_eV": 0.0, "magnetic_order": "ferromagnetic"}, "notes_on_the_results": {"notes": ["It is a half-metal in HSE06: the minority spin has a gap of 4.56 eV, with the Fermi level about 0.5 eV above the gap's lower edge.", "In r²SCAN+U+rVV10 it is a half-metal too.", "The remaining notes are on the crystal's structure and ground state.", "The crystal comes out as a metal with its U, which suits insulators: a U favours moments, and an order of charges or orbitals that would open a gap can be missed."]}, "run_times": {"this_property": ["HSE06 single point with band energies (13 atoms, 36 k-points, bands at 7 k-points, spin-polarised): 70 s on 16 vCPUs (Intel Xeon).", "HSE06 single point with band energies (13 atoms, 36 k-points, bands at 7 k-points, spin-polarised): 42 s on 32 vCPUs (Intel Xeon).", "PBEsol+U single point, 2 runs (13 atoms, 9 k-points, spin-polarised): 8 s each on 4 vCPUs (Intel Xeon).", "PBEsol+U search for the lowest filling of the orbitals (13 atoms, 9 k-points, spin-polarised, light settings): 23 s on 4 vCPUs (Intel Xeon).", "Together these used 44 vCPU-minutes."]}}